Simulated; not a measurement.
{"material": "CuAu(101) on HfO₂(−111) (baddeleyite structure)", "family": "metal films on oxides and halides", "design": {"metal": "CuAu(101)", "substrate": "HfO2(-111)"}, "interface": "CuAu(101) on HfO₂(−111) (baddeleyite structure)", "metal_structure": "L1₀", "model": "A clean film on a clean face, at 0 K. It is strained to a common cell with at least six of its atoms to a layer, and never to a smaller one or a multiple of that, even where the two lattices match, so it usually meets the face at many different sites. The work of adhesion is the work to part them, or twice the metal's surface energy if that is less. The contact angle follows from it by the Young–Dupré equation.", "method": "r²SCAN+rVV10 with PAW at 450 eV, in the DFT code. The learned potential PET-MAD searched for the face's reconstruction and the film's placing, and DFT relaxed the lowest that it found, with the ceramic's lower half held and the film's outer layers rigid. There is no dipole correction. Each material's crystal and surface energy, and an insulator's band edges, were calculated once beforehand, and aren't among this design's timed runs.", "check_against_measurements": {"summary": "The work of adhesion was compared with published wetting, mostly read at second hand (Harding 1970, Ogino 1973, Li 1992, Gladkikh 2015, and others). Nearly all is of liquid drops, whose works were divided by 0.78, the median ratio of the liquids' measured tensions to the calculated surface energies. On 46 pairs, changes were 0.73 J/m² off, against 0.84 for predicting none, but changes of substrate alone were no better than predicting none, and Fe, Co and Ni on silica came out about 1 J/m² too low. So the least change is supported only for a change of metal. A single contact angle, fitted to all pairs, does better, at 0.60. Pairs that reacted in the laboratory were left out, though some are allowed here, such as Ti on MgO. The angle was not scored, and the height and the barrier are unchecked. Three pairs that were found later, on Y₂O₃ and BaTiO₃, were missed by 0.4 to 0.6 J/m², and leave those figures nearly as they are. Only 16 of the listed crystals were compared, so the rest are unchecked, as are films of Sb, Bi and compounds.", "properties": {"work of adhesion": {"bar": "missed, with an error in a change of 0.73 J/m² where at most 0.45 was allowed, and 73% of signs right where 80% were needed", "least_change_taken_as_resolved": "0.8 J/m²"}}, "failed": {"a work of adhesion's change between two substrates": "an error in a change of 0.68 J/m², against a bar of 0.45 and 0.60 for predicting no change"}}, "warnings": ["The film is perfectly ordered, and none of its elements is let gather at a face. Its contact angle is only formal."], "work_of_adhesion_J_per_m2": 0.87, "work_to_part_J_per_m2": 0.87, "work_to_part_before_sides_relax_J_per_m2": 1.11, "work_to_part_by_PET_MAD_J_per_m2": 0.4, "given_back_as_sides_relax_J_per_m2": {"film": 0.08, "ceramic": 0.16}, "contact_angle_degrees": 112, "metal_surface_energy_J_per_m2": 1.41, "ceramic_surface_energy_mean_of_both_faces_J_per_m2": 1.49, "first_layer_above_highest_ceramic_atom_angstrom": 1.96, "first_layer_to_nearest_ceramic_atom": {"Au–O": {"least_angstrom": 2.26, "mean_angstrom": 2.92, "film_atoms": 7, "film_atoms_near_the_least": 1, "near_means_within_angstrom": 0.35}, "Au–Hf": {"least_angstrom": 3.03, "mean_angstrom": 3.48, "film_atoms": 7, "film_atoms_near_the_least": 2, "near_means_within_angstrom": 0.35}, "Cu–O": {"least_angstrom": 1.95, "mean_angstrom": 2.71, "film_atoms": 7, "film_atoms_near_the_least": 3, "near_means_within_angstrom": 0.35}, "Cu–Hf": {"least_angstrom": 3.06, "mean_angstrom": 3.39, "film_atoms": 7, "film_atoms_near_the_least": 4, "near_means_within_angstrom": 0.35}}, "in_the_top_angstrom_of_a_cell_of_the_bare_face": "4 O and 1 Hf", "area_angstrom2": 87.3, "film_principal_strains": [0.0029, -0.0365], "angle_as_laid_between_film_shortest_in_plane_bond_and_face_shortest_repeat_degrees": 21.1, "k_mesh": [4, 2, 1], "electron_barrier_with_HSE06_edges_eV": 2.2, "ceramic_HSE06_gap_on_its_mesh_eV": 5.71, "barrier_range_over_the_middle_atoms_eV": 0.89, "barrier_definition": "The bulk's HSE06 conduction edge, lined up on the electrostatic potential at the slab's middle atoms, less the slab's r²SCAN+rVV10 Fermi level. The range is the span of those atoms' line-ups. That span is between single sites of a thin, relaxed slab, and isn't the mean's error. In 173 test designs the innermost atoms alone moved the mean by at most about 0.25 eV.", "bulk_HSE06_and_r2SCAN_edges_seconds_on_16_CPUs": 60, "crystals": ["HfO₂ is indexed in P21/c, with a = 5.092 Å, b = 5.184 Å, c = 5.259 Å, β = 99.3°, as DFT relaxed it.", "CuAu is indexed in P4/mmm, with a = 2.845 Å, c = 3.533 Å, as DFT relaxed it. It started from the Crystallography Open Database's entry 9004223, which PET-MAD relaxed first."], "structure_relaxed_by_PET_MAD": {"cell_angstrom": [[3.222, 6.513, 0.0], [-10.182, 6.513, 0.0], [0.0, 0.0, 28.552]], "elements": ["O", "O", "O", "O", "O", "O", "Hf", "Hf", "O", "O", "Hf", "Hf", "Hf", "Hf", "O", "O", "Hf", "Hf", "O", "O", "O", "O", "O", "O", "O", "O", "O", "O", "O", "O", "Hf", "Hf", "O", "O", "Hf", "Hf", "Hf", "Hf", "O", "O", "Hf", "Hf", "O", "O", "O", "O", "O", "O", "O", "O", "O", "O", "O", "O", "Hf", "Hf", "O", "O", "Hf", "Hf", "Hf", "Hf", "O", "O", "Hf", "Hf", "O", "O", "O", "O", "O", "O", "Cu", "Cu", "Cu", "Cu", "Cu", "Cu", "Cu", "Au", "Au", "Au", "Au", "Au", "Au", "Au", "Cu", "Cu", "Cu", "Cu", "Cu", "Cu", "Cu", "Au", "Au", "Au", "Au", "Au", "Au", "Au", "Cu", "Cu", "Cu", "Cu", "Cu", "Cu", "Cu", "Au", "Au", "Au", "Au", "Au", "Au", "Au", "Cu", "Cu", "Cu", "Cu", "Cu", "Cu", "Cu", "Au", "Au", "Au", "Au", "Au", "Au", "Au"], "positions_angstrom": [[-1.777, 8.103, 5.5], [-8.479, 8.103, 5.5], [-2.051, 2.442, 5.941], [-5.531, 8.955, 5.941], [-3.516, 5.781, 6.031], [-6.996, 12.294, 6.031], [-0.054, 1.502, 6.378], [-3.534, 8.015, 6.378], [0.093, 3.618, 6.38], [-3.387, 10.131, 6.38], [-1.897, 4.388, 6.647], [-5.377, 10.902, 6.647], [1.404, 5.097, 6.925], [-5.298, 5.097, 6.925], [-0.534, 5.974, 6.684], [-7.236, 5.974, 6.684], [-0.424, 8.026, 6.936], [-7.126, 8.026, 6.936], [-3.848, 3.661, 7.434], [-7.328, 10.174, 7.434], [1.572, 7.061, 7.64], [-5.13, 7.061, 7.64], [-2.363, 7.959, 7.983], [-9.065, 7.959, 7.983], [-1.662, 4.091, 8.615], [-5.142, 10.605, 8.615], [1.119, 4.788, 8.985], [-5.583, 4.788, 8.985], [-0.148, 8.24, 9.221], [-6.85, 8.24, 9.221], [-3.614, 3.913, 9.527], [-7.094, 10.426, 9.527], [-3.41, 5.942, 9.63], [-6.89, 12.456, 9.63], [1.348, 6.828, 9.787], [-5.354, 6.828, 9.787], [-2.122, 7.497, 9.957], [-8.824, 7.497, 9.957], [-0.575, 1.885, 10.11], [-4.059, 8.401, 10.102], [-0.395, 3.91, 10.224], [-3.875, 10.418, 10.232], [-0.607, 6.092, 10.547], [-7.301, 6.084, 10.549], [-1.886, 9.539, 10.801], [-8.588, 9.522, 10.786], [-2.319, 3.737, 11.134], [-5.809, 10.255, 11.152], [1.584, 6.438, 11.815], [-5.106, 6.434, 11.795], [-2.361, 7.291, 12.135], [-9.036, 7.229, 12.147], [-0.123, 4.182, 12.33], [-3.632, 10.662, 12.353], [-0.384, 6.349, 12.724], [-7.073, 6.327, 12.727], [-0.239, 8.377, 13.038], [-6.945, 8.366, 13.04], [-2.168, 9.255, 12.891], [1.313, 2.73, 12.839], [-2.084, 3.425, 13.1], [-5.591, 9.943, 13.143], [-4.076, 4.243, 13.32], [-7.564, 10.773, 13.3], [2.792, 6.339, 13.424], [-3.892, 6.316, 13.388], [-0.526, 2.021, 13.616], [-4.024, 8.539, 13.772], [-1.928, 5.393, 13.736], [-5.356, 11.896, 13.875], [0.93, 6.265, 14.288], [-5.728, 6.209, 14.232], [-5.272, 14.312, 16.331], [-9.016, 10.471, 16.363], [-9.572, 13.269, 16.178], [-10.626, 18.881, 16.435], [-10.114, 16.069, 16.34], [-14.371, 15.202, 15.945], [-4.747, 11.476, 16.062], [-6.615, 9.604, 16.251], [-7.116, 12.4, 16.416], [-7.689, 15.167, 16.325], [-11.998, 14.223, 16.224], [-8.253, 17.91, 16.355], [-12.492, 17.009, 16.312], [-13.051, 19.861, 16.418], [-3.178, 14.696, 18.58], [-6.919, 10.939, 18.612], [-7.451, 13.773, 18.613], [-11.771, 12.832, 18.557], [-7.999, 16.535, 18.577], [-12.277, 15.607, 18.564], [-12.805, 18.404, 18.588], [-5.584, 15.615, 18.63], [-9.344, 11.903, 18.564], [-9.882, 14.639, 18.532], [-10.951, 20.318, 18.563], [-10.419, 17.459, 18.638], [-14.69, 16.546, 18.395], [-5.039, 12.793, 18.542], [-5.519, 14.177, 20.836], [-6.053, 16.968, 20.836], [-9.809, 13.246, 20.836], [-10.877, 18.829, 20.836], [-10.343, 16.038, 20.836], [-14.634, 15.107, 20.836], [-4.985, 11.386, 20.836], [-6.863, 9.525, 20.836], [-7.397, 12.316, 20.836], [-7.931, 15.107, 20.836], [-12.222, 14.177, 20.836], [-8.465, 17.899, 20.836], [-12.756, 16.968, 20.836], [-3.107, 13.246, 20.836], [-3.832, 14.543, 23.052], [-7.588, 10.821, 23.052], [-8.122, 13.612, 23.052], [-9.19, 19.195, 23.052], [-8.656, 16.404, 23.052], [-12.946, 15.473, 23.052], [-13.48, 18.265, 23.052], [-6.244, 15.474, 23.052], [-10.0, 11.752, 23.052], [-10.534, 14.543, 23.052], [-11.602, 20.126, 23.052], [-11.068, 17.334, 23.052], [-5.176, 9.891, 23.052], [-5.71, 12.682, 23.052]]}, "structure_relaxed_by_DFT": {"cell_angstrom": [[3.222, 6.513, 0.0], [-10.182, 6.513, 0.0], [0.0, 0.0, 28.552]], "elements": ["O", "O", "O", "O", "O", "O", "Hf", "Hf", "O", "O", "Hf", "Hf", "Hf", "Hf", "O", "O", "Hf", "Hf", "O", "O", "O", "O", "O", "O", "O", "O", "O", "O", "O", "O", "Hf", "Hf", "O", "O", "Hf", "Hf", "Hf", "Hf", "O", "O", "Hf", "Hf", "O", "O", "O", "O", "O", "O", "O", "O", "O", "O", "O", "O", "Hf", "Hf", "O", "O", "Hf", "Hf", "Hf", "Hf", "O", "O", "Hf", "Hf", "O", "O", "O", "O", "O", "O", "Cu", "Cu", "Cu", "Cu", "Cu", "Cu", "Cu", "Au", "Au", "Au", "Au", "Au", "Au", "Au", "Cu", "Cu", "Cu", "Cu", "Cu", "Cu", "Cu", "Au", "Au", "Au", "Au", "Au", "Au", "Au", "Cu", "Cu", "Cu", "Cu", "Cu", "Cu", "Cu", "Au", "Au", "Au", "Au", "Au", "Au", "Au", "Cu", "Cu", "Cu", "Cu", "Cu", "Cu", "Cu", "Au", "Au", "Au", "Au", "Au", "Au", "Au"], "positions_angstrom": [[-1.777, 8.103, 5.5], [-8.479, 8.103, 5.5], [-2.051, 2.442, 5.941], [-5.531, 8.955, 5.941], [-3.516, 5.781, 6.031], [-6.996, 12.294, 6.031], [-0.054, 1.502, 6.378], [-3.534, 8.015, 6.378], [0.093, 3.618, 6.38], [-3.387, 10.131, 6.38], [-1.897, 4.388, 6.647], [-5.377, 10.902, 6.647], [1.404, 5.097, 6.925], [-5.298, 5.097, 6.925], [-0.534, 5.974, 6.684], [-7.236, 5.974, 6.684], [-0.424, 8.026, 6.936], [-7.126, 8.026, 6.936], [-3.848, 3.661, 7.434], [-7.328, 10.174, 7.434], [1.572, 7.061, 7.64], [-5.13, 7.061, 7.64], [-2.363, 7.959, 7.983], [-9.065, 7.959, 7.983], [-1.662, 4.091, 8.615], [-5.142, 10.605, 8.615], [1.119, 4.788, 8.985], [-5.583, 4.788, 8.985], [-0.148, 8.24, 9.221], [-6.85, 8.24, 9.221], [-3.614, 3.913, 9.527], [-7.094, 10.426, 9.527], [-3.41, 5.942, 9.63], [-6.89, 12.456, 9.63], [1.348, 6.828, 9.787], [-5.354, 6.828, 9.787], [-2.122, 7.497, 9.957], [-8.824, 7.497, 9.957], [-0.582, 1.883, 10.098], [-4.067, 8.398, 10.094], [-0.398, 3.905, 10.227], [-3.877, 10.412, 10.239], [-0.619, 6.087, 10.521], [-7.308, 6.081, 10.523], [-1.893, 9.542, 10.786], [-8.596, 9.519, 10.768], [-2.319, 3.741, 11.118], [-5.808, 10.264, 11.135], [1.583, 6.394, 11.776], [-5.107, 6.374, 11.756], [-2.372, 7.295, 12.114], [-9.044, 7.218, 12.124], [-0.125, 4.163, 12.319], [-3.634, 10.647, 12.348], [-0.385, 6.339, 12.702], [-7.074, 6.313, 12.705], [-0.233, 8.373, 12.944], [-6.938, 8.356, 12.934], [-2.165, 9.253, 12.909], [1.314, 2.722, 12.836], [-2.084, 3.414, 13.098], [-5.599, 9.928, 13.142], [-4.078, 4.234, 13.297], [-7.571, 10.762, 13.262], [2.793, 6.321, 13.406], [-3.883, 6.308, 13.354], [-0.553, 1.987, 13.547], [-4.063, 8.509, 13.701], [-1.934, 5.392, 13.686], [-5.356, 11.898, 13.854], [0.914, 6.242, 14.234], [-5.733, 6.221, 14.184], [-5.288, 14.318, 16.218], [-9.018, 10.483, 16.219], [-9.588, 13.285, 16.083], [-10.64, 18.858, 16.37], [-10.143, 16.065, 16.223], [-14.396, 15.199, 15.815], [-4.781, 11.467, 15.932], [-6.618, 9.604, 16.193], [-7.135, 12.414, 16.392], [-7.701, 15.187, 16.217], [-12.026, 14.215, 16.154], [-8.259, 17.903, 16.276], [-12.522, 16.986, 16.244], [-13.055, 19.85, 16.329], [-3.078, 14.709, 18.497], [-6.813, 10.955, 18.543], [-7.345, 13.816, 18.543], [-11.679, 12.84, 18.468], [-7.9, 16.544, 18.489], [-12.175, 15.617, 18.506], [-12.705, 18.424, 18.5], [-5.488, 15.641, 18.5], [-9.258, 11.912, 18.436], [-9.794, 14.645, 18.417], [-10.866, 20.33, 18.464], [-10.337, 17.455, 18.521], [-14.599, 16.561, 18.273], [-4.949, 12.81, 18.414], [-5.572, 14.167, 20.709], [-6.106, 16.959, 20.709], [-9.862, 13.237, 20.709], [-10.93, 18.82, 20.709], [-10.396, 16.028, 20.709], [-14.686, 15.098, 20.709], [-5.038, 11.376, 20.709], [-6.916, 9.515, 20.709], [-7.45, 12.306, 20.709], [-7.984, 15.098, 20.709], [-12.274, 14.167, 20.709], [-8.518, 17.889, 20.709], [-12.808, 16.959, 20.709], [-3.16, 13.237, 20.709], [-3.884, 14.534, 22.925], [-7.64, 10.812, 22.925], [-8.174, 13.603, 22.925], [-9.242, 19.186, 22.925], [-8.708, 16.394, 22.925], [-12.998, 15.464, 22.925], [-13.532, 18.255, 22.925], [-6.296, 15.464, 22.925], [-10.052, 11.742, 22.925], [-10.586, 14.534, 22.925], [-11.654, 20.116, 22.925], [-11.12, 17.325, 22.925], [-5.228, 9.881, 22.925], [-5.762, 12.673, 22.925]]}, "run_times": ["search of a film's placings with PET-MAD (128 atoms): 171 s on 16 vCPUs (AMD EPYC).", "r²SCAN+rVV10 relaxation of a slab, 5 runs (56 to 128 atoms): 56 to 484 s each on 16 vCPUs (AMD EPYC).", "r²SCAN+rVV10 levels of a slab (128 atoms): 134 s on 16 vCPUs (Intel Xeon)."]}